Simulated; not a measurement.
{"formula": "NbO2", "space_group": "P2_1/c", "property": "point defect", "of": {"defect": "F on O's site", "site": ["O", "4e", 0.4045, 0.1997, 0.6083]}, "method": {"name": "DD-RSH-CAM supercell at one k-point, with the atoms held where r²SCAN left them after a search in PBEsol, and corrected for its size", "program": "VASP 6.6.1, with our DFT code for the band gap and the permittivities, and pydefect 0.10.1 for the correction", "known_error": "Seventeen donors' levels were 0.19 eV from measured ones on average, but the six deeper than 0.1 eV were 0.4 off and the worst 1.7."}, "notes": ["Charges from +1 to −1 were calculated, in a supercell of 72 atoms whose images lie 9.7 Å apart. There, at one mean-value k-point, away from Γ, VASP relaxed nine defect structures with PBEsol, and then, with r²SCAN, the best at each charge that the defect held. A relaxation stops, often at its first step in the second functional, once it is predicted to gain under 4 meV more in the first or 8 meV in the second, and that gain is counted. One that runs out of steps may have up to 50 meV left. The size correction (after Kumagai and Oba) uses a static permittivity of 20 to 34 by axis. Of two sites it is on the one that is lowest at a charge of +1, by 0.44 eV in PBEsol. Its other charges were started only there, and on another site its levels may differ.", "Only the nearest neighbours are listed, so longer bonds may be left out.", "A shallow level's depth isn't the hybrid's own, since the model takes its mass and permittivity from the study in r²SCAN."], "caution": "Some of these results are doubtful; see the notes after them.", "values": {"host_band_gap_eV": 1.13, "stable_charges": [1, 0], "further_charges_may_be_stable": true, "transition_levels": [{"charges": "+1/0", "above_valence_band_eV": 1.12, "below_conduction_band_eV": 0.01, "kind": "shallow donor"}]}, "structure": {"cell": {"a": 5.692, "b": 4.845, "c": 5.7, "beta": 116.53}, "sites": [["Nb", "4e", 0.2309, 0.0227, 0.2156], ["O", "4e", 0.1242, 0.7281, 0.404], ["O", "4e", 0.4045, 0.1997, 0.6083]], "relaxed_in": "r²SCAN", "starting_structure": "a calculated one from the Open Quantum Materials Database"}, "ground_state": {"method": "r²SCAN", "program": "our DFT code", "energy_above_hull_meV_per_atom": 0, "magnetic_order": "none"}, "notes_on_the_results": {"notes": ["VASP then ran DD-RSH-CAM on two of the defect's structures and on the perfect cell, with the atoms held. Those are the states that were stable in r²SCAN or might become so, and the hybrid hasn't tested any other charge. The valence-band top is the perfect cell's highest level, moved by r²SCAN's step from its k-point to the true top, and the gap of 1.1 eV is DD-RSH-CAM's by our DFT code. DD-RSH-CAM's share of exact exchange falls from 100% at short range to 9% at long range, which is the inverse of the crystal's electronic permittivity, and is half way between at 0.3 Å. Where a band edge is made of d levels whose shell isn't full, DD-RSH-CAM's gap can be far too wide: by 1 to 3 eV in the monoxides from MnO to NiO (Liu et al., 2020, J. Phys.: Condens. Matter 32, 015502). In our tests it is 0.7 eV too wide in TiO₂, whose shell is empty, and in LiCoO₂, whose cobalt has no moment, it is 6.5 eV where HSE06 gives 4.2.", "As the Fermi level rises through the gap, the defect's charge goes from +1 to 0. (+1/0) is shallow: no deeper state of its electron was found, and a hydrogen-like model with a calculated band mass of 0.65 free-electron masses binds it by roughly 0.011 eV. No negative state was found to be stable in the gap.", "Counting from the valence-band top, the study from r²SCAN's energies, in HSE06's gap of 1.2 eV, has (+1/0) shallow, about 0.011 eV from the conduction-band bottom by a hydrogen-like model.", "At a charge of +1, it has 3 Nb at 2.12 to 2.26 Å, where O had 3 Nb at 1.92 to 2.18 Å.", "In DD-RSH-CAM some of the charge is in a band at a charge of 0, so that state is left out.", "At a charge of −1 the extra electrons spread widely from each of the search's usual starting structures that settled in PBEsol, whose conduction band lies too low. So four distorted starting structures were relaxed again at a k-point where that band lies 0.30 eV higher. None gave a settled structure with those electrons localised in the gap. A DX centre isn't ruled out.", "These further numbers aren't settled. A state at a charge of 0 isn't counted, since some of the charge is in a band. If it is counted, then by DD-RSH-CAM's own states, at +1 and 0, (+1/0) lies 0.12 eV below the conduction-band bottom. The energy of so spread an electron depends on the cell. At its one k-point, the perfect crystal's lowest empty level lies 0.17 eV above the conduction-band bottom, and the electron gains up to 0.19 eV by exchange with itself.", "Another form of this crystal is 1 meV per atom lower, so this one may be unstable to a distortion that this supercell can't hold.", "The remaining notes are on the crystal's structure and ground state.", "In r²SCAN, a gap as narrow as this crystal's is often half the real one, or less."]}, "run_times": {"this_property": ["Our DFT code, r²SCAN DFPT permittivity and Born charges with their ground state (12 atoms, 160 k-points, further k-points of its own for the field's response): 21 s on 16 vCPUs (AMD EPYC).", "Our DFT code, RPA@r²SCAN dielectric matrix at one q-point with its ground state (12 atoms, 6 k-points, 1,262 empty bands, 150 eV screening cutoff): 25 s on 16 vCPUs (AMD EPYC).", "Our DFT code, DD-RSH-CAM single point (12 atoms, 126 k-points): 1.8 min on 16 vCPUs (AMD EPYC).", "Our DFT code, DD-RSH-CAM's screened stand-in single point with band energies (12 atoms, 126 k-points, bands at 3 k-points): 1.9 min on 16 vCPUs (AMD EPYC).", "Our DFT code, r²SCAN single point (12 atoms, 64 k-points): 7 s on 4 vCPUs (AMD EPYC).", "Our DFT code, HSE06 single point with band energies (12 atoms, 126 k-points, bands at 3 k-points): 90 s on 16 vCPUs (AMD EPYC).", "Our DFT code, r²SCAN single point with band energies (12 atoms, 126 k-points, bands at 4 k-points): 9 s on 4 vCPUs (AMD EPYC).", "Our DFT code, r²SCAN DFPT Γ-point phonons, permittivity and Born charges with their ground state (12 atoms, 160 k-points, further k-points of its own for the field's response): 63 s on 16 vCPUs (AMD EPYC).", "pydefect, finite-size charge corrections, 9 runs: 2 to 3 s each on 4 vCPUs, summing to 24 s.", "Its runs, timed or not, include those on the perfect crystal, and the semilocal search for the defect's structures."]}}